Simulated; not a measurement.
{"formula": "CuInSiS4", "space_group": "I-4", "property": "point defect", "of": {"defect": "Cu vacancy"}, "method": {"name": "HSE06 supercell at one k-point, with the atoms held where r²SCAN left them after a search in PBEsol, and corrected for its size", "program": "VASP 6.6.1, with our DFT code for the band gap and the permittivities, and pydefect 0.10.1 for the correction", "known_error": "This sort of defect wasn't checked systematically, but donors' levels deeper than 0.1 eV were 0.3 eV from measured ones on average, and anion vacancies' 0.5 eV; it binds localised holes less deeply than our study in r²SCAN, by up to 2 eV in the widest gaps."}, "notes": ["Charges from +1 to −1 were calculated, in a supercell of 56 atoms whose images lie 11.2 Å apart. There, at one mean-value k-point, away from Γ, VASP relaxed six defect structures with PBEsol, and then, with r²SCAN, the best at each charge that the defect held. A relaxation stops, often at its first step in the second functional, once it is predicted to gain under 4 meV more in the first or 8 meV in the second, and that gain is counted. One that runs out of steps may have up to 50 meV left. The size correction (after Kumagai and Oba) uses a static permittivity of 8.7 to 9.6 by axis.", "The remaining notes are on the crystal's structure and ground state.", "r²SCAN puts Cu's and Ag's filled d levels too high, so such a compound's gap is typically 0.6 to 1.1 eV too narrow, and can close."], "caution": "Some of these results are doubtful; see the notes after them.", "structure": {"cell": {"a": 5.597, "c": 9.74}, "sites": [["Cu", "2a", 0, 0, 0], ["In", "2b", 0, 0, 0.5], ["Si", "2c", 0, 0.5, 0.25], ["S", "8g", 0.2167, 0.2547, 0.1375]], "relaxed_in": "r²SCAN", "starting_structure": "a calculated one, made by putting other elements into a structure from the Materials Project or the Crystallography Open Database and relaxing it with the learned potential PET-OMat"}, "values": {"host_band_gap_eV": 2.72, "stable_charges": [0, -1], "further_charges_may_be_stable": true, "transition_levels": [{"charges": "0/-1", "above_valence_band_eV": null, "below_conduction_band_eV": null}]}, "ground_state": {"method": "r²SCAN", "program": "our DFT code", "energy_above_hull_meV_per_atom": 0, "magnetic_order": "none"}, "notes_on_the_results": {"notes": ["VASP then ran HSE06 on two of the defect's structures and on the perfect cell, with the atoms held. Those are the states that were stable in r²SCAN or might become so, and the hybrid hasn't tested any other charge. The valence-band top is the perfect cell's highest level, moved by r²SCAN's step from its k-point to the true top, and the gap of 2.7 eV is HSE06's by our DFT code.", "As the Fermi level rises through the gap, the defect's charge goes from 0 to −1. (0/−1) isn't settled: at a charge of 0, the study in r²SCAN, with self-interaction taken out, traps its hole, and the hybrid binds it less than that study does, and by under 0.6 eV if at all, on a structure from that study. It isn't known whether the defect can turn positive.", "Counting from the valence-band top, the study from r²SCAN's energies, in the same gap, has (0/−1) at 0.43 eV. That study's energy at a charge of 0 isn't plain r²SCAN's, whose self-interaction tends to spread a carrier. The trapped hole's energy is taken from its orbital, as calculated in the same structure without that carrier.", "At a charge of −1, its 4 nearest S (at first 2.30 Å away) move about 0.05 Å inwards.", "In HSE06 some of the charge is in a band at a charge of 0, so that state is left out.", "With self-interaction taken out, the study in r²SCAN traps a hole 0.43 eV from the valence-band top, at a charge of 0. Methods can differ by half an eV or more on such a carrier, even on one structure.", "These further numbers aren't settled. A state at a charge of 0 isn't counted, since some of the charge is in a band. If it is counted, then by HSE06's own states, at 0 and −1, (0/−1) lies 0.32 eV above the valence-band top. The energy of so spread a hole depends on the cell. At its one k-point, the perfect crystal's highest filled level lies 0.11 eV below the valence-band top, and the hole gains up to 0.11 eV by exchange with itself.", "No starting structure put a second hole into the first one's distortion, so a state with two may lie lower than any here, which would deepen its level or add one.", "HSE06 often makes so wide a gap too narrow, by a few tenths of an eV or, in the widest, by over 2 eV, so levels may lie further from one edge or both than is given, and one just inside the true gap may be missed."]}, "run_times": {"this_property": ["Our DFT code, r²SCAN single point (7 atoms, 4×4×4 k-mesh): 5 s on 4 vCPUs (Intel Xeon 6975P-C).", "Our DFT code, HSE06 single point with band energies (7 atoms, 4×4×4 k-mesh, bands at 1 k-point): 21 s on 16 vCPUs (AMD EPYC).", "Our DFT code, r²SCAN single point with band energies (7 atoms, 128 k-points, bands at 4 k-points): 6 s on 4 vCPUs (Intel Xeon 6975P-C).", "Our DFT code, r²SCAN DFPT Γ-point phonons, permittivity and Born charges with their ground state (7 atoms, 5×5×5 k-mesh, further k-points of its own for the field's response): 25 s on 16 vCPUs (AMD EPYC).", "pydefect, finite-size charge corrections, 10 runs: 2 s each on 4 vCPUs (Intel Xeon), summing to 20 s.", "Its runs, timed or not, include those on the perfect crystal, and the semilocal search for the defect's structures."]}}